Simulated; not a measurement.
{"formula": "SrRh2P2", "space_group": "I4/mmm", "property": "core-level binding energy in X-ray photoemission", "of": {"line": "P 2p3/2"}, "method": {"name": "HSE06 without the valence electrons' spin–orbit coupling, with a core electron lifted to the Fermi level on one atom in a supercell of 45 atoms, and the valence electrons relaxed (ΔSCF)", "program": "dft", "known_error": "In our tests without moments, this calculation in HSE06 missed 25 measured lines of B to Ti by 0.45 eV on average, mostly on the low side."}, "notes": ["The energies are the calculation's own, with no measured line to set their scale. In the supercell, the DFT code's search for a lower state of the electrons was off. Satellites, vibrations and surfaces are left out.", "The remaining notes are on the crystal's structure and ground state.", "A real form can lie above another if it is made at high pressure or temperature. DFT can also misrank two forms, as r²SCAN puts rutile above anatase, and hcp Co above bcc."], "values": {"binding_energy_from_the_fermi_level_eV": 129.46, "counted_from": "the Fermi level"}, "structure": {"cell": {"a": 3.927, "c": 11.966}, "sites": [["Sr", "2a", 0, 0, 0], ["Rh", "4d", 0, 0.5, 0.25], ["P", "4e", 0, 0, 0.3574]], "relaxed_in": "r²SCAN", "starting_structure": "a calculated one from the Materials Project"}, "ground_state": {"method": "r²SCAN", "program": "dft", "energy_above_hull_meV_per_atom": 50, "magnetic_order": "none"}, "notes_on_the_results": {"notes": ["The same calculation in plain r²SCAN gives 131.16 eV. Part of that difference is the core's own, and alike in all of the element's crystals.", "The remaining notes are on the crystal's structure and ground state.", "The crystal lies 50 meV per atom above another structure of this formula, one built by analogy with a form of SrIr₂P₂, in space group P3_221."]}, "run_times": {"this_property": ["HSE06 single point (5 atoms, 243 k-points): 8 s on 16 vCPUs (AMD EPYC).", "HSE06 ΔSCF core-level binding energy from a ground state and a spin-polarised core-hole run (45 atoms, 3×3×3 k-mesh): 28 min on 32 vCPUs (Intel Xeon).", "r²SCAN single point (5 atoms, 243 k-points): 7 s on 4 vCPUs (Intel Xeon).", "r²SCAN ΔSCF core-level binding energy from a ground state and a spin-polarised core-hole run (45 atoms, 3×3×3 k-mesh): 2.6 min on 16 vCPUs (Intel Xeon).", "Together these used 16 vCPU-hours."]}}